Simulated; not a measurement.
{"film": "amorphous Ga–Zn oxide (Ga:Zn = 2:1)", "defect": "an oxygen vacancy", "method": "Plane-wave PAW DFT in VASP 6.6.1, with the potentials In_d, Ga_d_GW, Zn, O and H, at 450 eV, in a periodic amorphous cell of about 72 metal atoms, made self-consistent at the one k-point (¼, ¼, ¼). Each run begins with a rough one in PBEsol, which in a charged cell gives a BRMIX warning, as it starts from neutral atoms. Every run is a single point at a structure that r²SCAN relaxed in our DFT code, in a cell that a learned potential had quenched. A defect's structure is a minimum from a search about one site. It needn't be the lowest there, nor its charge the stable one. The cell has one defect for about 100 O, and a uniform background cancels any charge. Its O are matched to the perfect film's by the least movement, which also names any vacant site, and a distance from the defect is from the nearest of that site and its H. r²SCAN and LAK are meta-GGAs, and HSE06 is a screened hybrid. A shift is a core electron's binding energy, as XPS sees it, less its element's mean in the perfect cell. An initial-state shift has no hole, and is that of the depth of r²SCAN's 1s level, for the metals too. A shift with the hole comes from the cost in total energy of taking an electron from one atom's O 1s, In 3d, Ga 2p or Zn 2p shell and out of the cell, while the valence electrons relax, without spin, and the atoms and the other core electrons are held. That cost less the 1s level's depth is set against its mean over eight O, or two atoms of that metal, drawn at random from the perfect cell, and the difference is added to the initial-state shift. A defect's cell is aligned with the perfect one on the levels of the half of the atoms that lie furthest from the defect. The atoms described are any hydroxyl's O, the nearest metal to any H on metal and, where electrons are trapped, the nearby metal or pair of metals whose spheres gain most s electrons in r²SCAN. Beside an H, those must also match the metals that hold the electrons in our DFT code. If that leaves no O or no metal, the most changed one is added, which is that within 4 Å whose 1s level the defect moves most, up or down. In, Ga and Zn count as bonded to O within 2.65, 2.35 and 2.5 Å, and to H within 2.45, 2.2 and 2.25, and H to O within 1.3.", "film's_making": "The film is modelled by 8 cubic, periodic and stoichiometric cells of 168 atoms, with no surface and no hydrogen of their own. A learned potential cooled each from a melt, at 10 K/ps from 1,900 to 700 K, at no pressure. r²SCAN relaxed the cells to zero pressure, though a cube keeps a shear stress of about 1 GPa, and aged them: it put a vacancy (neutral, and +2) or a proton at each O, or a hydride beside each metal atom, relaxed, undid that and relaxed again, and kept any form that was over 0.04 eV lower with no O–O or metal–metal bond. A wider search can still find lower ones. A sputtered or ALD film isn't made so, and its structure may differ.", "known_errors": "An initial-state shift can have the wrong sign beside a defect: in our first 450 or so defects, r²SCAN's hole added 0.4 to 1.0 eV at a hydroxyl, and took 0.3 to 1.0 eV from a metal with trapped electrons, 0.2 ± 0.1 from a hydride's metal and 0.1 ± 0.2 from an O beside a vacancy. Beside a charged defect that was alone, with no free carriers, the shifts would be roughly 0.2 eV higher for each positive charge and lower for each negative one, which can be 100% of them, and that isn't added. The few drawn atoms leave the zero of the shifts with a hole unsure by about 0.04 eV, or 8% of a shift of 0.5 eV. In five defects' cells, a cutoff of 600 eV or four k-points moved r²SCAN's shifts by at most 0.01 eV, or 2% of their mean size. Between gases, such shifts were within about 5% of those of PySCF with all electrons, though each metal had only two or three gases. No larger cell was tried, and no second code has repeated a film.", "lab_check": "Against hydroxyls' measured O 1s shifts in eight crystalline hydroxides and oxyhydroxides, r²SCAN's were 14% (0.16 eV) off on average, mostly too small, which passes our bar of 25%. LAK's and HSE06's were 12% off. In amorphous InGaZnO₄, ZnGa₂O₄ and ZnAl₂O₄, seven separations of O 1s from a metal's line, less the same in that metal's own oxide, were 92% (0.23 eV) off in r²SCAN, which misses that bar, though the sources themselves scatter by 0.1 to 0.3 eV. The shifts of metal–metal bonds in GaSe and InSe had the right sign and were 33% too small, but are too few for a test. No shift at a vacancy or a hydride was checked.", "series": "XPS shifts: oxygen vacancies in amorphous Ga–Zn oxide (Ga:Zn = 2:1)", "cell": {"name": "cell 7, site 88", "atoms_with_no_defect": "Ga48 Zn24 O96", "side_Å": 12.9, "film's_density_g/cm³": 5.08}, "charge": "0", "metals_about_the_vacant_site_in_the_perfect_film": "Ga2Zn", "atoms_within_4_Å_of_the_defect_or_described_below,_by_their_numbers_in_this_cell,_xyz_in_Å": "the vacant site: 0.00 0.00 0.00; Zn 49: 1.09 0.56 -0.47; Ga 29: -1.32 0.56 -0.62; O 92: 2.40 -0.52 0.75; O 102: -0.08 -2.57 0.66; Ga 31: 1.31 -1.81 1.61; O 85: -1.51 2.52 -0.58; O 89: 2.24 -0.23 -1.98; O 79: -0.08 2.39 1.84; O 150: 1.80 2.49 -0.01; O 152: -3.10 0.47 0.18; Ga 28: 0.03 3.17 0.15; O 82: -1.96 0.26 -2.52; O 83: 0.63 1.94 -2.62; O 94: 0.53 -1.12 3.13; O 151: -2.21 -1.44 2.24; Ga 12: 3.07 -1.50 -0.79; Zn 56: 1.21 -1.73 -2.96; O 97: -0.54 -2.48 -2.63; O 123: 1.99 -2.76 -1.47; Ga 46: -1.37 -3.07 1.80; Ga 8: -1.19 -0.60 3.58; Ga 36: -0.76 1.17 -3.68", "about_this_form": ["The film doesn't go back once this defect is undone, so its changes include a lasting rearrangement."], "atoms": [{"line": "O 1s of atom 89", "is": "the most changed O within 4 Å", "neighbours_(and_how_many_O_each_metal_has)": "Ga at 1.87 Å (4 O), Ga at 1.94 Å (4 O), Zn at 2.06 Å (3 O), Zn at 2.07 Å (5 O)", "from_the_defect_Å": 3.0, "in_the_perfect_film": "Ga at 1.82 Å (4 O), Zn at 1.87 Å (4 O), Zn at 1.93 Å (4 O)", "moved_from_there_Å": 0.35, "initial-state_shift_in_r²SCAN_eV": 0.33, "of_which_the_change_from_the_perfect_film_eV": 0.92, "shift_with_the_hole_eV": {"r²SCAN": 0.15, "LAK": 0.14, "HSE06": 0.15}}, {"line": "Ga 2p of atom 29", "is": "a metal with a share of the trapped electrons", "neighbours": "O at 1.95, 1.97 and 2.03 Å; nearest metal Zn at 2.41 Å", "from_the_defect_Å": 1.56, "in_the_perfect_film": "O at 1.79, 1.87, 1.89 and 1.89 Å; nearest metal Ga at 2.75 Å", "moved_from_there_Å": 0.25, "s_electrons_gained_in_r²SCAN": 0.17, "initial-state_shift_in_r²SCAN_eV": 0.35, "of_which_the_change_from_the_perfect_film_eV": -0.34, "shift_with_the_hole_eV": {"r²SCAN": -0.03, "LAK": 0.01, "HSE06": -0.07}}, {"line": "Zn 2p of atom 49", "is": "a metal with a share of the trapped electrons", "neighbours": "O at 2.06, 2.09 and 2.10 Å; nearest metal Ga at 2.41 Å", "from_the_defect_Å": 1.31, "in_the_perfect_film": "O at 1.87, 1.98, 1.99 and 2.10 Å; nearest metal Ga at 2.77 Å", "moved_from_there_Å": 0.71, "s_electrons_gained_in_r²SCAN": 0.06, "initial-state_shift_in_r²SCAN_eV": 1.11, "of_which_the_change_from_the_perfect_film_eV": 0.68, "shift_with_the_hole_eV": {"r²SCAN": 0.64, "LAK": 0.66, "HSE06": 0.59}}], "other_atoms_within_4_Å": {"columns": "the atom (and its neighbours), its distance from the defect in Å, its initial-state shift in r²SCAN, and the change in that from the perfect film, in eV", "rows": ["O 92 (Ga2Zn2) 2.57 1.07 0.05", "O 102 (Ga2Zn) 2.66 -0.28 -0.12", "Ga 31 (4 O) 2.76 0.23 -0.09", "O 85 (Ga3) 2.99 -0.01 -0.34", "O 79 (Ga2Zn) 3.02 0.20 -0.09", "O 150 (Ga2Zn2) 3.07 0.47 -0.25", "O 152 (Ga3) 3.14 0.43 -0.38", "Ga 28 (4 O) 3.17 0.36 -0.18", "O 82 (Ga3Zn) 3.21 0.86 -0.34", "O 83 (Ga2Zn) 3.32 0.08 0.01", "O 94 (Ga2Zn) 3.36 0.36 0.01", "O 151 (Ga3) 3.46 0.59 -0.23", "Ga 12 (4 O) 3.51 0.05 0.56", "Zn 56 (5 O, was 4 O) 3.64 -0.22 0.37", "O 97 (Ga2Zn) 3.66 -0.25 0.04", "O 123 (GaZn2) 3.71 -1.12 0.25", "Ga 46 (4 O) 3.81 0.24 -0.07", "Ga 8 (4 O) 3.82 0.41 0.01", "Ga 36 (4 O) 3.94 0.12 -0.03"]}, "initial-state_shifts_in_r²SCAN_of_the_cell's_95_O": {"mean_change_from_the_perfect_film_of_the_13_within_4_Å_eV": -0.03, "greatest_eV": {"here": 1.07, "at_the_same_sites_in_the_perfect_film": 1.2}, "number_over_+0.8_eV": {"here": 3, "at_the_same_sites_in_the_perfect_film": 4}}, "mean_seconds_for_one_hole_on_16_vCPUs,_with_the_last_two_starting_from_r²SCAN's_orbitals": {"the start in PBEsol": 278, "r²SCAN": 346, "LAK": 373, "HSE06": 3049}, "run_times": ["r²SCAN ground state, with core levels and field gradients, in VASP, 2 runs (167 to 168 atoms): 568 to 1,190 s each on 16 vCPUs (AMD EPYC).", "single points with a core hole in r²SCAN, then LAK, then HSE06, in VASP, 3 runs (167 atoms): 3,811 to 4,247 s each on 16 vCPUs (AMD EPYC, Intel Xeon).", "LAK ground state, with core levels and field gradients, in VASP (167 atoms): 597 s on 16 vCPUs (AMD EPYC).", "HSE06 ground state, with core levels and field gradients, in VASP (167 atoms): 2,572 s on 16 vCPUs (AMD EPYC)."]}